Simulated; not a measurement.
{"formula": "CsZnSnBr5", "space_group": "C2/c", "property": "relaxed structure and formation energy", "method": {"name": "r²SCAN+rVV10", "program": "dft"}, "notes": ["A learned potential took the relaxation's first steps, and DFT finished it. No distortion of lower symmetry was looked for, except any that an order of spins or orbitals brings, so the crystal may be unstable against one.", "The values with spin–orbit coupling rest on a further run, with no atom moved. All the others leave it out.", "The hull is built from a list of measured and predicted phases of these elements, in the same method. Most of those were relaxed by a learned potential and then loosely by DFT, which in a few left the potential's cell as it was.", "A label such as Br1 counts that element's sites, in the structure's order.", "The formation energy is relative to bcc Cs, hcp Zn, grey Sn and solid Br₂.", "Our list of phases has no other structure of this formula, so none was compared.", "The gap of a halide in r²SCAN+rVV10 is typically 25 to 35% too narrow, by our tests."], "values": {"formation_energy_eV_per_atom": -1.186, "energy_above_hull_meV_per_atom": 56, "cohesive_energy_eV_per_atom": 2.85, "band_gap_eV": 2.21, "gap_is_direct": false, "least_direct_gap_eV": 2.42, "density_g_per_cm3": 4.06, "volume_Å3_per_atom": 36.64, "magnetic_order": "none", "formation_energy_with_spin_orbit_eV_per_atom": -1.18, "band_gap_with_spin_orbit_eV": 2.15, "least_direct_gap_with_spin_orbit_eV": 2.37, "dimensions_of_bonding": 3, "is_polar": false, "nearest_neighbours_Å": {"Zn–Br": 2.41, "Sn–Br": 2.83, "Cs–Br": 3.47}, "neighbours": {"Cs": "9 Br at 3.47 to 4.30 Å and 1 Zn at 4.31 Å", "Zn": "4 Br (2 at 2.41 and 2 at 2.44 Å) [ZnBr₄ tetrahedron, angles 102 to 115°]", "Sn": "6 Br (2 at 2.83, 2 at 3.04 and 2 at 3.06 Å) [SnBr₆ octahedron, angles 82 to 98°]", "Br1": "2 Sn at 2.83 Å (130° apart) and 1 Cs at 3.47 Å", "Br2": "1 Zn at 2.41 Å, 1 Sn at 3.04 Å (Zn–Br–Sn 123°) and 2 Cs at 3.52 and 4.00 Å", "Br3": "1 Zn at 2.44 Å, 1 Sn at 3.06 Å (Zn–Br–Sn 134°) and 2 Cs at 3.58 and 4.30 Å"}, "lowest_mixture_of_other_formulas": [{"formula": "CsSn2Br5", "space_group": "I4/mcm", "share_of_atoms": 0.5, "formation_energy_eV_per_atom": -1.18, "structure_is_from": "the Materials Project"}, {"formula": "ZnBr2", "space_group": "I4_1/acd", "share_of_atoms": 0.281, "formation_energy_eV_per_atom": -1.011, "structure_is_from": "the Materials Project"}, {"formula": "Cs2ZnBr4", "space_group": "Pnma", "share_of_atoms": 0.219, "formation_energy_eV_per_atom": -1.683, "structure_is_from": "the Materials Project"}], "energy_above_that_mixture_meV_per_atom": 56}, "structure": {"cell": {"a": 9.655, "b": 13.015, "c": 10.278, "beta": 114.81}, "sites": [["Cs", "4e", 0, 0.3582, 0.25], ["Zn", "4e", 0, 0.6891, 0.25], ["Sn", "4a", 0, 0, 0], ["Br", "4e", 0, 0.0919, 0.25], ["Br", "8f", 0.1136, 0.2117, 0.6224], ["Br", "8f", 0.184, 0.4153, 0.9416]], "relaxed_in": "r²SCAN+rVV10", "before_relaxation": {"source": "a calculated one from the Alexandria database", "space_group": "C2/c", "cell": {"a": 9.958, "b": 13.173, "c": 10.75, "beta": 114.87}, "sites": [["Cs", "4e", 0, 0.3479, 0.25], ["Zn", "4e", 0, 0.6881, 0.25], ["Sn", "4a", 0, 0, 0], ["Br", "4e", 0, 0.0796, 0.25], ["Br", "8f", 0.1061, 0.2121, 0.6206], ["Br", "8f", 0.1836, 0.4211, 0.9266]]}}, "notes_on_the_results": {"notes": ["Through its 4 Br, Zn shares corners with 4 Sn. Through its 6 Br, Sn shares corners with 4 Zn and 2 Sn (Sn–Br–Sn 130°). That count leaves out Cs.", "No moments survive from a start with parallel spins.", "The band gap is indirect, from the zone-boundary point k = (0, 1, 0) to Γ. The least direct gap lies at Γ. Here k is in the reciprocal axes of the conventional cell."], "on_the_method": {"known_error": "On compounds with a large volume per atom in our tests, it missed measured formation enthalpies by 0.06 eV per atom and volumes by 1.7% on average. Its competing phases and elements may have used any of our builds. Put on one zero, their energies agreed within 0.13 meV per atom in nine of ten, but about one magnetic run in fifty ended in another state."}}, "run_times": {"relaxation_and_ground_state": ["The learned potential PET-MAD, first guess at the structure, which DFT may not use (16 atoms): 9 s on 4 vCPUs (AMD EPYC).", "r²SCAN+rVV10 single point (16 atoms, 18 k-points, spin-polarised): 6 s on 16 vCPUs (AMD EPYC).", "r²SCAN+rVV10 single point (16 atoms, 16 k-points): 20 s on 4 vCPUs (Intel Xeon).", "r²SCAN+rVV10 relaxation, 2 runs (16 atoms): 10 s (18 k-points, 6 steps) and 22 s (84 k-points, 2 steps) on 16 vCPUs (Intel Xeon).", "r²SCAN+rVV10 single point with band energies, 3 runs (16 atoms, 3×3×3 k-mesh): from 13 s (bands at 20 k-points) to 20 s (bands at 59 k-points) on 16 vCPUs (Intel Xeon), summing to 46 s.", "r²SCAN+rVV10+SOC single point with band energies (16 atoms, 16 k-points, bands at 10 k-points): 20 s on 16 vCPUs (Intel Xeon).", "Together these used 30 vCPU-minutes."]}}